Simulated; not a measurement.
{"conductor": "Al (fcc)", "space_group": "Fm-3m (225)", "shape": "a free-standing (111) film", "atoms_in_the_bare_cut's_repeat": "Al8", "nominal_thickness_nm_at_r²SCAN's_lattice": 1.84, "series": ["The (111) films of Al (fcc)", "Conductors' bare films of about 1.8 nm in thickness"], "about": "The ballistic conductance counts the channels that are open along the current, with the atoms at rest. It's the most that this perfect periodic structure could pass, with ideal contacts, and isn't a resistivity: a real line conducts far less once it's longer than a mean free path, and roughness can scatter its surface's states most.", "method": "Plane-wave PAW DFT in VASP, in r²SCAN, PBEsol and RPBE, at 450 eV, with the datasets Al, about 15 Å of vacuum and no dipole correction. The structure is r²SCAN's, and in PBEsol and RPBE it's scaled evenly to that method's own bulk volume, without being relaxed again. The self-consistent run, which gives the work function, has a Gaussian smearing of 0.06 eV, and k-points that span 96 Å or more. In its fixed potential we took the bands and their slopes at 966 k-points in r²SCAN, on a mesh that is 3 times as fine near the Fermi level. Our own script then continued each level linearly across its cell of that mesh, found the chemical potential at 300 K, and averaged the number of open channels over the electrons' energies. The bulk's values are calculated likewise, along the same direction. The nominal thickness is that of a layer that holds the conductor's atoms at the bulk's mean volume for an atom. The excess energy is at 0 K, over as much of the bulk crystal as its atoms make. 1 fΩ m² is 10⁻¹⁵ Ω m², and one quantum is 77.5 µS.", "structure_found_by": "It's a flat cut through the crystal. It keeps r²SCAN's bulk lattice along its plane, in the shortest repeat. PBEsol relaxed all its atoms, both as cut and from a shaken start with no symmetry. The shaken one ended no lower, to within 5 meV, so r²SCAN then relaxed the other. Longer repeats and other packings weren't searched, so it needn't be the lowest form, and a real film might reconstruct or break up. r²SCAN's relaxation has 0.1 eV of smearing, and k-points that span 40 Å or more. With those it also tried a start with parallel moments and one with mixed signs. No moment of 0.1 μB stayed that lowers the cell by 3 meV, so the final runs start with no spin.", "tests": "Our sums gave free electrons' exact conductance within 1% in one, two and three dimensions, but they can miscount at a node or a small gap, usually upwards, unless the mesh there is very fine. Several metals' bulk conductances are within about 1% of those that a second code, our DFT code, gave by another method, and CoSi's and CuAl2's within 3%. A finer mesh moved most tested bulks' by at most about 1%. In seven films, of Cu, Ru, Mo, NiAl, MoP, CoSi and NbAs, a cutoff of 600 eV, 5 Å more vacuum, denser k-points or a finer mesh for the bands moved r²SCAN's conductance by at most 1.1%, its excess energy by 0.4% and its work function by 0.03 eV (0.7%). ", "lab_check": "The conductance hasn't been checked against measurements. The work functions missed our check, on 24 clean faces of ten elements, in films of 1.5 nm or more, against Derry, Kern and Worth's recommended values (as arXiv:1902.07811 quotes them). On average r²SCAN's were 0.28 eV (5.9%) off, PBEsol's 0.20 eV (4.2%) and RPBE's 0.41 eV (8.7%), mostly too low, where our mark was 5%. Their changes between faces were 38 to 43% off, against a mark of 35%, though about 89% had the right sign.", "results": {"r²SCAN": {"ballistic_conductance_along": {"[10-1]": {"in_quanta_of_2e2_over_h_per_nm_of_width": 28.3, "per_area_of_the_cross_section_per_fOhm_m2": 1.19, "the_bulk's_per_fOhm_m2": 1.37, "over_the_bulk's": 0.865, "quanta_with_the_chemical_potential_shifted_by_eV": {"-0.2": 27.9, "-0.1": 28.8, "+0.1": 26.8, "+0.2": 26.7}, "conductivity_over_the_bulk's_if_all_states_had_one_lifetime": 0.714}, "[1-21]": {"in_quanta_of_2e2_over_h_per_nm_of_width": 29.3, "per_area_of_the_cross_section_per_fOhm_m2": 1.23, "the_bulk's_per_fOhm_m2": 1.42, "over_the_bulk's": 0.866, "quanta_with_the_chemical_potential_shifted_by_eV": {"-0.2": 28.7, "-0.1": 29.8, "+0.1": 27.8, "+0.2": 27.8}, "conductivity_over_the_bulk's_if_all_states_had_one_lifetime": 0.714}}, "density_of_states_at_the_chemical_potential_per_eV_and_atom_of_the_conductor": 0.365, "the_bulk's_density_of_states": 0.375, "work_function_eV": 4.14, "excess_energy_eV_per_atom": 0.1, "excess_energy_per_nominal_surface_J_m2": 0.93}, "PBEsol": {"lengths_scaled_by": 1.0072, "ballistic_conductance_along": {"[10-1]": {"in_quanta_of_2e2_over_h_per_nm_of_width": 29.5, "per_area_of_the_cross_section_per_fOhm_m2": 1.23, "the_bulk's_per_fOhm_m2": 1.46, "over_the_bulk's": 0.845, "quanta_with_the_chemical_potential_shifted_by_eV": {"-0.2": 29.8, "-0.1": 30.0, "+0.1": 28.8, "+0.2": 28.6}, "conductivity_over_the_bulk's_if_all_states_had_one_lifetime": 0.702}, "[1-21]": {"in_quanta_of_2e2_over_h_per_nm_of_width": 30.4, "per_area_of_the_cross_section_per_fOhm_m2": 1.27, "the_bulk's_per_fOhm_m2": 1.5, "over_the_bulk's": 0.846, "quanta_with_the_chemical_potential_shifted_by_eV": {"-0.2": 30.6, "-0.1": 30.9, "+0.1": 29.8, "+0.2": 29.7}, "conductivity_over_the_bulk's_if_all_states_had_one_lifetime": 0.702}}, "density_of_states_at_the_chemical_potential_per_eV_and_atom_of_the_conductor": 0.395, "the_bulk's_density_of_states": 0.405, "work_function_eV": 4.14, "excess_energy_eV_per_atom": 0.105, "excess_energy_per_nominal_surface_J_m2": 0.96}, "RPBE": {"lengths_scaled_by": 1.0187, "ballistic_conductance_along": {"[10-1]": {"in_quanta_of_2e2_over_h_per_nm_of_width": 29.3, "per_area_of_the_cross_section_per_fOhm_m2": 1.21, "the_bulk's_per_fOhm_m2": 1.44, "over_the_bulk's": 0.839, "quanta_with_the_chemical_potential_shifted_by_eV": {"-0.2": 29.9, "-0.1": 29.9, "+0.1": 28.7, "+0.2": 28.4}, "conductivity_over_the_bulk's_if_all_states_had_one_lifetime": 0.698}, "[1-21]": {"in_quanta_of_2e2_over_h_per_nm_of_width": 30.2, "per_area_of_the_cross_section_per_fOhm_m2": 1.25, "the_bulk's_per_fOhm_m2": 1.48, "over_the_bulk's": 0.841, "quanta_with_the_chemical_potential_shifted_by_eV": {"-0.2": 30.7, "-0.1": 30.7, "+0.1": 29.7, "+0.2": 29.4}, "conductivity_over_the_bulk's_if_all_states_had_one_lifetime": 0.698}}, "density_of_states_at_the_chemical_potential_per_eV_and_atom_of_the_conductor": 0.402, "the_bulk's_density_of_states": 0.411, "work_function_eV": 4.02, "excess_energy_eV_per_atom": 0.083, "excess_energy_per_nominal_surface_J_m2": 0.74}}, "agreement_on_the_conductance_per_area": {"[10-1]": {"range_across_methods_as_percent_of_their_mean": 4, "it_is": "below the bulk's in every method"}, "[1-21]": {"range_across_methods_as_percent_of_their_mean": 3, "it_is": "below the bulk's in every method"}}, "inside_the_film": {"about": "In r²SCAN. The shares of the conductance along [10-1] weigh each state by its projections on the atoms' spheres, which favour d orbitals.", "layers": 8, "spacings_of_the_top_layers_in_the_bulk_and_here_A": [[2.303, 2.325], [2.303, 2.301], [2.303, 2.318]], "percent_of_the_conductance_by_layer_from_the_top": [["Al", 14.6], ["Al", 12.5], ["Al", 11.5], ["Al", 11.4], ["Al", 11.4], ["Al", 11.5], ["Al", 12.5], ["Al", 14.6]]}, "structure_in_r²SCAN": {"repeat_A": [[2.8202, 0.0, 0.0], [1.4101, 2.4424, 0.0]], "currents'_directions": {"[10-1]": [1.0, 0.0, 0.0], "[1-21]": [0.0, -1.0, 0.0]}, "atoms_A": [["Al", 1.41, 0.814, 7.447], ["Al", 0.0, 0.0, 9.772], ["Al", 2.82, 1.628, 12.073], ["Al", 1.41, 0.814, 14.39], ["Al", 0.0, 0.0, 16.71], ["Al", 2.82, 1.628, 19.027], ["Al", 1.41, 0.814, 21.328], ["Al", 0.0, 0.0, 23.653]]}, "run_times": ["r²SCAN relaxation of a bulk crystal, in VASP, 2 runs (1 atoms): 12 to 28 s each on 16 vCPUs (AMD EPYC).", "r²SCAN bands of a bulk crystal, in VASP (1 atoms): 173 s on 16 vCPUs (AMD EPYC).", "PBEsol relaxation of a bulk crystal, in VASP, 2 runs (1 atoms): 6 to 7 s each on 16 vCPUs (AMD EPYC).", "PBEsol bands of a bulk crystal, in VASP (1 atoms): 65 s on 16 vCPUs (AMD EPYC).", "RPBE relaxation of a bulk crystal, in VASP, 2 runs (1 atoms): 6 to 8 s each on 16 vCPUs (AMD EPYC).", "RPBE bands of a bulk crystal, in VASP (1 atoms): 56 s on 16 vCPUs (AMD EPYC).", "PBEsol relaxation of a film, in VASP, 2 runs (8 atoms): 65 to 108 s each on 16 vCPUs (AMD EPYC, Intel Xeon).", "r²SCAN relaxation of a film, in VASP (8 atoms): 284 s on 16 vCPUs (AMD EPYC).", "r²SCAN single point of a film, in VASP, 2 runs (8 atoms): 155 to 285 s each on 16 vCPUs (AMD EPYC).", "r²SCAN bands of a film, in VASP (8 atoms): 1,178 s on 16 vCPUs (AMD EPYC).", "r²SCAN single point of a bulk crystal, in VASP (1 atoms): 369 s on 16 vCPUs (Intel Xeon).", "PBEsol bands of a film, in VASP (8 atoms): 513 s on 16 vCPUs (AMD EPYC).", "PBEsol single point of a bulk crystal, in VASP (1 atoms): 59 s on 16 vCPUs (AMD EPYC).", "RPBE bands of a film, in VASP (8 atoms): 550 s on 16 vCPUs (AMD EPYC).", "RPBE single point of a bulk crystal, in VASP (1 atoms): 100 s on 16 vCPUs (Intel Xeon)."]}